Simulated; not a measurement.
{"step": "SiH3F* → SiH2F* + H*", "face": "tetragonal MoSi₂(110)", "about": "Part of a network of reactions for the thermal atomic layer deposition of MoSi2 on itself. The slab was cut from the crystal at rev-vdW-DF2's lattice (a = 3.215, c = 7.867 Å), and is 6.8 Å thick, with its lowest 50% of atoms held and Mo and Si outermost. In rev-vdW-DF2 its surface energy is 8% above that of the lowest face that was tried, (112), at chemical potentials midway between those of the film's equilibria with its two neighbouring solids. In rev-vdW-DF2's tests of this slab with Cl, CO and an adatom, a finer k-mesh than the energies' moved an energy of adsorption by up to 0.005 eV (0.2%), a wider cell (where the site was the same) by 0.007 eV (0.3%), and more held layers by 0.04 eV (2.1%), where the percentages are of those energies' mean size. The film is taken to be this form of the crystal, though it may grow in another, or be amorphous.", "method": "Plane-wave PAW DFT in our DFT code. rev-vdW-DF2 made the structures and vibrations, from starts that learned potentials proposed, and r²SCAN+rVV10, optB88-vdW and RPBE are single points on those structures. optB88-vdW is close kin to rev-vdW-DF2, so their agreement shows little, and RPBE has no dispersion, so it binds large fragments too weakly. A star marks what is adsorbed. Each fragment is alone in its cell on a clean face, where a film that grows is crowded and rough. Energies are electronic, with no zero-point energy unless they say so. The slab is Mo28Si56, with its lowest 42 atoms held, in a cell of 1.25 nm² by 22.5 Å, with a dipole correction. Its k-mesh is 2×2 shifted for structures and 3×3 for energies, which are extrapolated from a Gaussian smearing of 0.2 eV. Each energy had a search for lower electronic states. rev-vdW-DF2's also tested for a magnet, and the other methods have spin only where it found one. Wavenumbers are with the slab held still, so by the reduced mass the stretch of a bond to one of its atoms is too low, by up to about half where that atom is much the lighter. Reactants and products are each at their lowest found, and apart, from runs that aren't among those timed here. For a metal complex that any cycle doses, a whole silane, H2, O2, O3 and N2O, that is only among the forms in which it lands from the gas. Free molecules and solids were relaxed in rev-vdW-DF2 too, in cells and meshes of their own, and each method has one cutoff for them and the slab. Atoms count as bonded within 1.22 times the sum of their covalent radii plus 0.1 Å, and hollows of different stacking aren't told apart.", "search": "The learned potential PET-MAD began 18 scans and 40 guesses with the bonds half made, and refined the lowest, which it also tried at 24 other places. Another learned potential climbed from 32 copies of the lowest tops. DFT tried 4 of the lowest paths, and a lower one may exist. Moves between sites and conformers are taken to be faster than the step. One calculator jumped between all these structures, which is the likely cause of any warning on its trajectory's energy.", "known_errors": ["Against 15 barriers of small molecules on Ru, Rh, Ir and NiAl, derived from measurements (three are those of functionals that match molecular beams, one of them RPBE), the mean absolute error was 0.41 eV (46% of the mean size) in rev-vdW-DF2, 0.50 (55%) in r²SCAN+rVV10, 0.35 (39%) in optB88-vdW and 0.16 (18%) in RPBE. On average rev-vdW-DF2 put the 7 from the gas 0.56 eV (77%) too low, the 5 splittings on the surface 0.29 eV (31%) too low and the 3 recombinations 0.28 eV (22%) too high. In rev-vdW-DF2, 29 differences between them of over 0.2 eV (0.87 on average) were 58% off, and 86% had the right sign. So rev-vdW-DF2 missed our pass mark (0.2 eV and 25%, with differences under 50% off and 85% right in sign). RPBE met it. Trends between faces are barely tested. No measured case had a halogen, a precursor or a large ligand, or was on Mo or a silicide.", "A random 162 steps were searched again on PET-MAD alone, about three times as hard and from another seed. In rev-vdW-DF2 its top was over 0.1 eV lower (about 14% of a typical barrier) in 24, and that much higher in 11. Only 10 of the lower ones were converged saddles that lead to the products, and those were at most 0.5 eV lower.", "As a test of the program alone, VASP made r²SCAN+rVV10 single points on the same structures for 1099 steps of smaller fragments without spin. Its barriers differed from our DFT code's by a mean 0.004 eV (0.6% of their mean size), and by at most 0.03."], "outcome": "The top is a saddle that was converged on DFT's forces, with a negative curvature along its mode. DFT relaxations from its two sides gave the structures before and after it. Those could stop at 0.05 eV/Å, so either may be a shelf and no true minimum.", "top_above_the_reactants_eV": {"rev-vdW-DF2": 0.03, "r²SCAN+rVV10": 0.04, "optB88-vdW": 0.03, "RPBE": 0.04, "range": "0.01 eV, of values near zero (0.01 eV without RPBE)"}, "top_above_the_free_molecule_eV": {"rev-vdW-DF2": -1.32, "r²SCAN+rVV10": -1.45, "optB88-vdW": -1.18, "RPBE": -0.64, "range": "0.81 eV, 71% of their mean size (0.27 eV without RPBE)", "signs": "agree"}, "reaction_energy_eV": {"rev-vdW-DF2": -0.03, "r²SCAN+rVV10": 0.08, "optB88-vdW": -0.07, "RPBE": -0.04, "range": "0.15 eV, of values near zero (0.15 eV without RPBE)", "signs": "differ"}, "rates": {"about": "By transition-state theory, at kT/h over the highest in free energy of the top and the two sides, with no tunnelling, diffusion or count of equivalent paths. Where two fragments meet, a constant is per site, and is to be multiplied by both coverages. The adsorbate's atoms vibrate harmonically on a rigid slab, with imaginary modes and those under 50 cm⁻¹ raised to that, which understates the entropy of what is loosely bound.", "°C": [200, 300, 400], "forward": {"rev-vdW-DF2_zero_point_change_to_the_top_eV": -0.03, "rev-vdW-DF2_prefactor_over_the_top_at_300_°C_per_s": "6.5e+12", "log10_rate_constant_per_s": {"rev-vdW-DF2": [12.8, 12.8, 12.8], "r²SCAN+rVV10": [12.5, 12.7, 12.7], "optB88-vdW": [12.8, 12.8, 12.8], "RPBE": [12.7, 12.7, 12.8], "range": [0.3, 0.1, 0.1], "range_without_RPBE": [0.3, 0.1, 0.1]}}, "backward": {"rev-vdW-DF2_zero_point_change_to_the_top_eV": -0.02, "rev-vdW-DF2_prefactor_over_the_top_at_300_°C_per_s": "3.2e+12", "log10_rate_constant_per_s": {"rev-vdW-DF2": [12.1, 12.2, 12.2], "r²SCAN+rVV10": [13.0, 13.0, 12.9], "optB88-vdW": [11.6, 11.8, 11.9], "RPBE": [11.9, 12.0, 12.1], "range": [1.4, 1.2, 1.0], "range_without_RPBE": [1.4, 1.2, 1.0]}}, "from_the_gas": {"about": "Of an ideal gas that is trapped at every collision, and then either leaves or takes this step, on 15 sites a nm².", "collisions_per_site_and_s_at_10_Pa": [11000.0, 10000.0, 9600.0], "log10_chance_per_collision": {"rev-vdW-DF2": [0.0, 0.0, 0.0], "r²SCAN+rVV10": [0.0, 0.0, 0.0], "optB88-vdW": [0.0, 0.0, 0.0], "RPBE": [0.0, 0.0, 0.0], "range": [0.0, 0.0, 0.0], "range_without_RPBE": [0.0, 0.0, 0.0]}}}, "in_rev-vdW-DF2": {"apart": {"SiH3F*": "Si to 2 Mo and 2 Si; H to 1 Mo (×2)", "SiH2F*": "Si to 1 Mo and 2 Si; H to 1 Mo", "H*": "H to 1 Mo"}, "along_the_path": {"before": {"eV_against_the_top_on_the_structures_mesh": -0.03, "parting_Si2–H4_Å": 1.86, "bonded": "Si to 2 Mo and 2 Si; H to 1 Mo (×2)"}, "top": {"eV_against_the_top_on_the_structures_mesh": 0.0, "parting_Si2–H4_Å": 2.39, "bonded": "Si to 2 Mo and 2 Si; H to 1 Mo (×2)"}, "after": {"eV_against_the_top_on_the_structures_mesh": -0.02, "parting_Si2–H4_Å": 3.22, "bonded": "Si to 1 Mo and 2 Si; H to 1 Mo (×2)"}}, "at_the_top": {"bonds_to_the_slab_Å": {"Si2–Si(s)": [2.46, 2.46], "Si2–Mo(s)": [2.7, 3.04], "H4–Mo(s)": [1.77], "H5–Mo(s)": [1.83]}, "own_bonds_Å": {"F1–Si2": 1.63, "Si2–H3": 1.49, "Si2–H5": 1.77}, "bader_charge_e": -0.51, "bader_charges_e": {"F1": -0.86, "Si2": 1.79, "H3": -0.62, "H4": -0.33, "H5": -0.48}, "work_function_eV": {"clean": 4.45, "with_it": 4.88}, "d_band_centre_of_the_bonded_atoms_when_clean_eV": -0.11, "largest_move_of_a_slab_atom_Å": 0.22, "wavenumbers_cm-1": "109i 99 105 173 202 298 411 534 672 774 788 925 1511 1638 2114", "structure_Å": "F1 0.00 0.00 2.84; Si2 -1.28 0.14 1.84; H3 -2.39 0.53 2.75; H4 -0.81 2.49 1.74; H5 -1.67 -1.58 1.79; Si(s) 0.16 0.11 -0.15; Si(s) -2.62 0.65 -0.16; Mo(s) -0.81 2.50 -0.03; Mo(s) -1.64 -1.77 -0.03"}}, "notes": ["In r²SCAN+rVV10 the top lies below the reactants or the products, so the barrier is only the rise to the higher of those."], "doubts": ["Some of these results are doubtful; see the notes after them."], "notes_on_the_results": {"doubts": ["On PET-MAD the molecule broke as it landed in 9 of 40 tries, so it probably also has a faster way to split than this one."]}, "run_times": ["a search for a fragment's poses with the learned potential PET-MAD (89 atoms): 473 s on 16 vCPUs (Intel Xeon).", "a search for a step's saddles with the learned potential PET-MAD (89 atoms): 835 s on 16 vCPUs (Intel Xeon).", "rev-vdW-DF2 search for a saddle and its ends in our DFT code, with the learned potential PET-MAD choosing the steps, 2 runs (89 atoms): 247 to 1,217 s each on 16 vCPUs (AMD EPYC).", "rev-vdW-DF2 relaxation of a slab in our DFT code (84 atoms): 23 s on 16 vCPUs (AMD EPYC).", "rev-vdW-DF2 single point on a slab in our DFT code, with a search for lower electronic states, 3 runs (84 to 89 atoms): 35 to 405 s each on 16 vCPUs (AMD EPYC, Intel Xeon).", "r²SCAN+rVV10 single point on a slab in our DFT code, with a search for lower electronic states, 2 runs (84 to 89 atoms): 236 to 251 s each on 16 vCPUs (Intel Xeon).", "optB88-vdW single point on a slab in our DFT code, with a search for lower electronic states, 2 runs (84 to 89 atoms): 54 to 63 s each on 16 vCPUs (AMD EPYC, Intel Xeon).", "RPBE single point on a slab in our DFT code, with a search for lower electronic states, 2 runs (84 to 89 atoms): 63 to 101 s each on 16 vCPUs (Intel Xeon).", "searches for saddles and their ends with a learned potential, and not DFT (89 atoms): 16 s on one shared H100.", "rev-vdW-DF2 force constants of an adsorbate by finite differences in our DFT code (89 atoms): 399 s on 16 vCPUs (AMD EPYC)."]}